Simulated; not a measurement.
{"series": "O_S in monolayer MoS₂", "what_changes": "the biaxial strain", "about": "These values are gathered from the members' own records, and the series may have further members that aren't given here. A pair of members is compared in the methods that have both. The methods disagree on it if two put it in opposite orders, each by more than any stated margin, and it's otherwise too close to tell if one is within that margin. Signs are counted likewise. A percentage is null where the mean size is within the margin. Agreement between methods doesn't show that they're right.", "quantities": [{"quantity": "the neutral defect's formation energy, with every element from its own phase, in eV", "methods_and_checks": ["Plane-wave DFT, of single defects or pairs in free-standing monolayers, in cells of 72 to 252 sites at Γ, with no spin–orbit coupling. Each charge's lowest shape and spin was searched for, and charged cells are corrected to a lone defect. HSE06, r²SCAN+rVV10 and rev-vdW-DF2 are relaxed on their own lattices. The screened hybrid, whose exact exchange follows the sheet's screening, is a single point on HSE06's structure. X_Y is X on a site of Y, v a vacancy, ad an adatom and i an interstitial. The levels missed their lab check, by about 15% of the gap against 12 that were measured on substrates, and ordered those no better than chance. HSE06's type of doping was right in 24 of 26 cases. No formation energy was checked against a measurement."], "members": [{"member": "-2%", "HSE06": -1.29, "r²SCAN+rVV10": -1.62, "rev-vdW-DF2": -1.61}, {"member": "0%", "HSE06": -1.01, "r²SCAN+rVV10": -1.34, "rev-vdW-DF2": -1.36}, {"member": "+2%", "HSE06": -0.75, "r²SCAN+rVV10": -1.07, "rev-vdW-DF2": -1.12}, {"member": "+4%", "HSE06": -0.49, "r²SCAN+rVV10": -0.82, "rev-vdW-DF2": -0.89}], "agreement": {"margin": 0.1, "all methods": {"on_each_member's_sign": {"agree": 4, "disagree": 0}, "on_each_pair's_order": {"agree": 6, "disagree": 0}}, "r²SCAN+rVV10 against HSE06": {"on_each_member's_sign": {"agree": 4, "disagree": 0}, "on_each_pair's_order": {"agree": 6, "disagree": 0}, "mean_difference": -0.328, "mean_absolute_difference_as_percent_of_the_mean_size": 37.0, "mean_absolute_difference_in_changes_between_members_as_percent_of_their_mean_size": 1.1}, "rev-vdW-DF2 against HSE06": {"on_each_member's_sign": {"agree": 4, "disagree": 0}, "on_each_pair's_order": {"agree": 6, "disagree": 0}, "mean_difference": -0.36, "mean_absolute_difference_as_percent_of_the_mean_size": 40.7, "mean_absolute_difference_in_changes_between_members_as_percent_of_their_mean_size": 9.8}}}]}